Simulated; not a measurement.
{"formula": "AgVCl6", "space_group": "R-3", "property": "refractive index and optical absorption", "method": {"name": "r²SCAN by independent particles, moved to HSE06's gap, without excitons, local fields, phonons or spin–orbit coupling", "program": "dft", "known_error": "In our tests on 54 crystals with direct gaps over 1.2 eV, it missed the refractive index measured below the gap by 3% on average, while Abbe numbers were about a quarter too high, and absorption near the edge was often only half the measured."}, "notes": ["The onsets share the error of HSE06's gap. In our tests on nine compounds of Cu with an early transition metal, HSE06 was usually too wide, by 0.3 eV on average, and in two such oxides of Ag it was within 0.25.", "Coordinates of k are in the reciprocal axes of the conventional cell.", "The remaining notes are on the crystal's structure and ground state.", "r²SCAN puts Cu's and Ag's filled d levels too high, so such a compound's gap is typically 1 to 2 eV too narrow, and can close."], "caution": "Some of these results are doubtful; see the notes after them.", "structure": {"cell": {"a": 6.121, "c": 16.85}, "sites": [["Ag", "3a", 0, 0, 0], ["V", "3b", 0, 0, 0.5], ["Cl", "18f", 0.016, 0.3118, 0.4227]], "relaxed_in": "r²SCAN", "starting_structure": "a calculated one from the Alexandria database"}, "values": {"refractive_index_at_long_wavelengths": 3.1, "electronic_permittivity": 9.63, "refractive_index_at_589_nm": 2.09, "refractive_index_at_589_nm_by_polarisation": {"across c": 2.26, "along c": 1.75}, "birefringence_at_long_wavelengths": 0.164, "birefringence_at_589_nm": 0.511, "abbe_number": null, "onset_of_direct_absorption_at_1_per_μm_eV": 1.29, "onset_above_band_gap_eV": 0.03, "onset_of_direct_absorption_at_10_per_μm_eV": 1.36, "direct_absorption_at_589_nm_per_μm": 27, "efficiency_of_an_ideal_solar_cell_0.5_μm_thick_by_direct_absorption_percent": 32.1}, "ground_state": {"method": "r²SCAN", "program": "dft", "energy_above_hull_meV_per_atom": 30, "magnetic_order": "none"}, "notes_on_the_results": {"notes": ["Every transition is moved up by 0.68 eV, which makes the least direct gap 1.29 eV, as in HSE06. The band gap in HSE06 is 1.26 eV, and without phonons nothing is absorbed between the two.", "The transition across r²SCAN's least direct gap, at the zone-boundary point k = (0.5, 0, 0.5), is weak: its Kane energy 2|p|²/m is 0.35 eV, as a mean over polarisations (0.49 across c and 0.09 along c). The first transition at that point whose mean Kane energy is 1 eV or more lies 2.28 eV higher. But absorption is strong just above that gap, so the transition across the least direct gap doesn't describe the edge.", "The polarisations' onsets lie close together: their spread, from where one reaches 1 per μm to where all do, is 0.02 eV.", "Up to 8 eV, the mean ε₂, smoothed by 0.1 eV, has 5 peaks, of which the lowest in energy and the most prominent are 19 at 1.6 eV, 8.4 at 2.4 eV, 5.5 at 3.6 eV and 3.6 at 5.4 eV.", "Light of 589 nm lies above the direct gap, so the index there is the real part of a complex one, which we haven't tested and which can change fast with the wavelength. The mean index doesn't rise from 656 nm to 486, where it is 2.10 and 1.95, so it has no Abbe number.", "Sunlight (AM1.5G) offers 37.0 mA/cm² above the band gap of 1.26 eV, of which a film 500 nm thick on a mirror, with no reflection at its front, absorbs 36.0. With only the radiative loss of a perfect absorber with that gap, a film's efficiency would be 32.1%. That is as uncertain as the absorption near the edge.", "The shift exceeds the gap that it corrects, so the strength of the absorption near the edge is uncertain."]}, "run_times": {"this_property": ["HSE06 single point with band energies (8 atoms, 98 k-points, bands at 4 k-points): 17 s on 16 vCPUs (Intel Xeon).", "r²SCAN single point with independent-particle optics (8 atoms, 6×6×6 k-mesh, 77 bands, k·p interpolation between the k-points): 48 s on 4 vCPUs (Intel Xeon).", "r²SCAN single point with independent-particle optics (8 atoms, 6×6×6 k-mesh, 1 k-point for the optics, 18 empty bands): 18 s on 4 vCPUs (Intel Xeon).", "Together these used 8.9 vCPU-minutes."]}}